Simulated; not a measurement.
{"formula": "Bi7O5F11", "space_group": "C2", "property": "lattice thermal conductivity", "of": {"temperature_K": 300}, "method": {"name": "the phonons' Boltzmann equation with three-phonon, four-phonon and isotope scattering, and wave-like tunnelling between branches, on forces from r²SCAN", "program": "The DFT code, phono3py 4.13 and FourPhonon 1.3, with our own scripts for the force constants", "known_error": "In our test of r²SCAN near 300 K on 7 crystals with such strongly damped phonons, it was typically a factor of 1.4 from the measured value, and mostly too low."}, "notes": ["The conductivity is a mean over directions, for the perfect lattice as it is at 0 K, whether or not that survives to this temperature.", "The force constants were fitted to the forces in 142 randomly displaced supercells, with Born charges found by perturbation theory with r²SCAN.", "The strongest bonds set the cubic forces' share, which says little of a loosely held atom.", "The carriers' medians are weighted by the heat that each mode carries, and that of the free path needn't be the product of the other two. These medians follow whichever modes still carry the heat, so more scattering can raise them.", "Branches are counted from the lowest at each wavevector.", "The phonons' mesh has 270 wavevectors, and a listed mode's share of the heat is that of all its equivalent wavevectors together. The modes nearest Γ also stand for the longer waves that the mesh misses, so their shares, and those of the lowest frequencies, depend on the mesh.", "Tunnelling between branches is in the conductivity, and is left out of the shares of the heat and of the medians.", "The grains' walls are taken to scatter every phonon. The values by axis within one grain have the bulk crystal's tunnelling.", "An element's sites are numbered in the order in which the structure lists them.", "Wavevectors q are in the reciprocal axes of the conventional cell.", "The vibrations are calculated without spin–orbit coupling, which can shift them with such heavy atoms.", "The remaining notes are on the crystal's structure and ground state.", "With spin–orbit coupling a gap in r²SCAN is usually too narrow, so it needn't be nearer the real one than the gap without."], "caution": "Some of these results are doubtful; see the notes after them.", "structure": {"cell": {"a": 13.547, "b": 5.536, "c": 9.178, "beta": 95.73}, "sites": [["Bi", "2a", 0, 0, 0], ["Bi", "4c", 0.0693, 0.6078, 0.7119], ["Bi", "4c", 0.1251, 0.0232, 0.4206], ["Bi", "4c", 0.193, 0.5953, 0.1392], ["O", "2b", 0, 0.8096, 0.5], ["O", "4c", 0.0573, 0.8233, 0.2257], ["O", "4c", 0.107, 0.7295, 0.9499], ["F", "2b", 0, 0.3037, 0.5], ["F", "4c", 0.0578, 0.3321, 0.2169], ["F", "4c", 0.1418, 0.972, 0.6918], ["F", "4c", 0.179, 0.2434, 0.981], ["F", "4c", 0.1894, 0.6587, 0.4643], ["F", "4c", 0.2439, 0.9671, 0.2419]], "relaxed_in": "r²SCAN", "starting_structure": "a measured one from the Crystallography Open Database"}, "values": {"conductivity_W_per_m_K": 1.2, "conductivity_by_axis_W_per_m_K": {"a": 1.1, "b": 0.99, "c": 1.5}, "principal_conductivities_W_per_m_K": [0.99, 1.1, 1.6], "isotopically_pure_conductivity_W_per_m_K": 1.2, "conductivity_in_100_nm_grains_W_per_m_K": 1.1, "conductivity_by_axis_within_one_100_nm_grain_W_per_m_K": {"a": 1.0, "b": 0.86, "c": 1.4}, "frequency_below_which_heat_is_carried_in_100_nm_grains_cm-1": {"50%": 34, "90%": 233}, "percent_of_heat_by_the_lowest_three_branches_in_100_nm_grains": 73, "lattice_thermal_diffusivity_mm2_per_s": 0.49, "isochoric_heat_capacity_MJ_per_m3_K": 2.46, "heat_carriers": {"median_free_path_nm": 16, "median_speed_km_per_s": 1.7, "median_lifetime_ps": 8.6, "percent_of_heat_capacity_that_carries_half_the_heat": 0.42}, "frequency_below_which_heat_is_carried_cm-1": {"50%": 30, "90%": 173}, "percent_of_heat_by_frequency_cm-1": {"0 to 50": 79, "50 to 100": 8, "100 to 150": 2, "150 to 200": 2, "200 to 250": 2, "250 to 300": 1, "300 to 350": 1, "350 to 400": 1, "400 to 450": 2, "over 450": 3}, "percent_of_heat_by_branch": {"1": 25, "2": 32, "3": 21, "4": 2, "5": 2, "6": 1, "7 to 69": 18}, "modes_that_carry_the_most_heat": [{"branch": 3, "at": "q = (0, 1/9, 0)", "equivalent_wavevectors": 2, "frequency_cm-1": 21, "speed_km_per_s": 3.0, "lifetime_ps": 19, "percent_of_heat": 3.7}, {"branch": 3, "at": "q = (0, 0, 1/5)", "equivalent_wavevectors": 2, "frequency_cm-1": 29, "speed_km_per_s": 3.7, "lifetime_ps": 11, "percent_of_heat": 3.6}, {"branch": 2, "at": "q = (0, 0, 1/5)", "equivalent_wavevectors": 2, "frequency_cm-1": 16, "speed_km_per_s": 2.0, "lifetime_ps": 35, "percent_of_heat": 3.5}, {"branch": 2, "at": "q = (0, 1/9, 0)", "equivalent_wavevectors": 2, "frequency_cm-1": 11, "speed_km_per_s": 1.6, "lifetime_ps": 55, "percent_of_heat": 3.1}, {"branch": 3, "at": "q = (0, 1/9, 1/5)", "equivalent_wavevectors": 4, "frequency_cm-1": 34, "speed_km_per_s": 3.1, "lifetime_ps": 7.6, "percent_of_heat": 3.0}, {"branch": 3, "at": "q = (1/3, 0, 0)", "equivalent_wavevectors": 2, "frequency_cm-1": 30, "speed_km_per_s": 3.4, "lifetime_ps": 9.1, "percent_of_heat": 2.9}, {"branch": 2, "at": "q = (0, 1/9, 1/5)", "equivalent_wavevectors": 4, "frequency_cm-1": 19, "speed_km_per_s": 1.8, "lifetime_ps": 21, "percent_of_heat": 2.9}, {"branch": 2, "at": "q = (1/3, 1/9, 0)", "equivalent_wavevectors": 4, "frequency_cm-1": 20, "speed_km_per_s": 1.8, "lifetime_ps": 19, "percent_of_heat": 2.7}], "heat_capacity_weighted_anharmonic_linewidth_percent_of_frequency": 7.0, "cubic_forces_at_classical_thermal_displacements_percent_of_harmonic": 17, "four_phonon_percent_of_heat_carrying_phonons_scattering": 10, "tunnelling_percent_of_conductivity": 44}, "ground_state": {"method": "r²SCAN", "program": "dft", "energy_above_hull_meV_per_atom": 0, "magnetic_order": "none"}, "notes_on_the_results": {"notes": ["The direction of the lowest principal value lies along b.", "The conductivity would be 7% higher without four-phonon scattering, and unchanged in the relaxation-time approximation.", "Our own correction for the longest sound waves, which phono3py's mesh samples poorly, gives 11% of the conductivity.", "Tunnelling isn't calculated again for the mean values without four-phonon scattering, with one isotope of each element and in grains, but is held at 0.52 W/(m K).", "By the fitted force constants, the lowest optical mode at Γ is 49 cm⁻¹, with 60% of its kinetic energy on Bi (21% on Bi1 and 19% on Bi3) and 39% on F (13% on F5); and the lowest mode of the waves that double the cell, at q = (0, 0, 1/2), is 27 cm⁻¹, moving the atoms mostly along b, with 81% of its kinetic energy on Bi (33% on Bi4 and 19% on Bi1) and 14% on F. Under 40 cm⁻¹ the fit can be off by tens of cm⁻¹, and can hide a weak instability.", "At 300 K its phonons are strongly damped. Heat then also shifts their frequencies, which is left out, and can change the value by a third or more.", "A separate calculation of its harmonic spectrum, by frozen waves, found no imaginary mode at its own wavevectors.", "The remaining notes are on the crystal's structure and ground state.", "Without spin–orbit coupling, a wide gap in r²SCAN of an oxide of Bi is typically within about 10% of the measured edge of absorption."]}, "run_times": {"this_property": ["Drawing of randomly displaced supercells: 4 s on 4 vCPUs (Intel Xeon).", "r²SCAN single point, 144 runs: from 10 s (69 atoms, 4 k-points) to 44 s (115 atoms, 4 k-points) on 16 vCPUs (AMD EPYC), summing to 50 min.", "r²SCAN single point, 2 runs (69 atoms, 3 k-points): 24 to 26 s each on 4 vCPUs (AMD EPYC).", "r²SCAN DFPT permittivity and Born charges with their ground state (23 atoms, 30 k-points, further k-points of its own for the field's response): 25 s on 16 vCPUs (AMD EPYC).", "phono3py and FourPhonon, phonon Boltzmann transport with three-phonon scattering and randomly sampled four-phonon processes, after a fit of force constants to given forces (23 atoms, 270 three-phonon q-points): 17 min on 16 vCPUs (Intel Xeon).", "Together these used 18 vCPU-hours."]}}